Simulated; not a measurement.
{"formula": "Na2AgAs", "space_group": "Cmcm", "property": "effective masses", "method": {"name": "r²SCAN without spin–orbit coupling or phonons, as the bare bands' conductivity masses, averaged over each edge's carriers at 300 K", "program": "The DFT code and BoltzTraP2 26.3.1", "known_error": "In our tests against HSE06 with spin–orbit coupling, r²SCAN's mean masses were 8% off for the electrons of 12 semiconductors and 13% off for the holes of nine, which were mostly too light."}, "notes": ["A carrier's mass is the harmonic mean over directions.", "The distance to the next band is the least at one k-point, among the states within 0.1 eV of the edge.", "Coordinates of k are in the reciprocal axes of the conventional cell.", "The remaining notes are on the crystal's structure and ground state.", "A measured crystal that otherwise matches it is reported with a distortion to a lower symmetry, which the calculated one lacks."], "values": {"electron_mass_mₑ": 0.3, "electron_masses_by_direction_mₑ": {"along c": 0.14, "along a": 0.61, "along b": 1.0}, "electron_density_of_states_mass_mₑ": 0.7, "effective_density_of_conduction_states_at_300_K_per_cm3": 1.5e+19, "conduction_bottom_at": "Γ", "distance_to_the_next_conduction_band_eV": 0.04, "hole_mass_mₑ": 0.62, "hole_masses_by_direction_mₑ": {"along c": 0.35, "along a": 0.8, "along b": 1.4}, "hole_density_of_states_mass_mₑ": 0.93, "effective_density_of_valence_states_at_300_K_per_cm3": 2.3e+19, "valence_top_at": "zone-boundary point k = (1, 0, 0)", "distance_to_the_next_valence_band_eV": 0.11}, "structure": {"cell": {"a": 8.776, "b": 7.395, "c": 5.595}, "sites": [["Na", "8g", 0.1765, 0.355, 0.25], ["Ag", "4a", 0, 0, 0], ["As", "4c", 0, 0.7135, 0.25]], "relaxed_in": "r²SCAN", "starting_structure": "a measured one from the Crystallography Open Database"}, "ground_state": {"method": "r²SCAN", "program": "dft", "energy_above_hull_meV_per_atom": 0, "magnetic_order": "none"}, "notes_on_the_results": {"notes": ["The conduction band comes within 0.02 eV of its bottom at the zone-boundary point k = (1, 0, 0) too.", "The remaining notes are on the crystal's structure and ground state.", "The crystal's relaxation began in space group C222_1 with 8 atoms in the primitive cell, and ended within 0.03 Å of the higher symmetry of space group Cmcm.", "At its size, the gap in r²SCAN is typically 20 to 40% too narrow, by our tests, and can be under half the real one."]}, "run_times": {"this_property": ["r²SCAN single point with band energies, 2 runs (8 atoms, 48 k-points): 6 s (bands at 1 k-point) and 13 s (bands at 58 k-points) on 4 vCPUs (AMD EPYC).", "r²SCAN single point with band energies, 5 runs (8 atoms, 48 k-points): from 11 s (bands at 274 k-points) to 13 s (bands at 320 k-points) on 16 vCPUs (AMD EPYC), summing to 59 s.", "BoltzTraP2, band interpolation and Boltzmann transport (8 atoms, 5 bands, 806 irreducible k-points): 26 s on 4 vCPUs (AMD EPYC).", "Together these used 19 vCPU-minutes."]}}